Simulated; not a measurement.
{"formula": "BaRuOF4", "space_group": "Pbcm", "property": "Mössbauer parameters", "of": {"nucleus": "99Ru"}, "method": {"name": "r²SCAN", "program": "dft", "known_error": "In our tests its isomer shifts missed 11 measured ones by 0.06 mm/s on average, of a range of 1.9."}, "notes": ["The parameters are for atoms at rest. Velocities are for the γ ray of 89.4 keV. The coupling is eQVzz, for the excited level's tabulated quadrupole moment Q of +231 mb (Stone, IAEA, INDC(NDS)-0833, 2021).", "The hyperfine field rests on the calculated magnetic order, leaves out its orbital and dipolar parts, which can be as large, and isn't given as a value. In our tests on two oxides, with parallel spins, it was 0.9 and 2.9 times the measured one.", "The isomer shift is against Ru metal, from the density at the nucleus by a straight line that is fitted to the measured shifts of 11 sites. Four of those are complex ions, which we calculated in salts of our own choice. We haven't compared this nucleus's calculated couplings with measured ones.", "The gradients are those of the magnetic state, whose order, uneven filling of the orbitals or slight distortion can give a site a gradient or an asymmetry that the structure's symmetry forbids.", "The gradient at Ru depends on how its open d shell is filled, which spin–orbit coupling, left out here, can change. In our tests on four salts of Fe with nearly degenerate d orbitals, the splittings were mostly 1.6 to 3 times too large.", "The remaining notes are on the crystal's structure and ground state.", "r²SCAN can choose the wrong magnetic order, or give one to a crystal that really has none."], "caution": "The crystal's structure or ground state is in some doubt; see the notes after the results.", "structure": {"cell": {"a": 5.092, "b": 13.908, "c": 5.58}, "sites": [["Ba", "4d", 0.2372, 0.0922, 0.25], ["Ru", "4d", 0.1803, 0.8244, 0.25], ["O", "4c", 0.9584, 0.25, 0], ["F", "4d", 0.1254, 0.413, 0.25], ["F", "4d", 0.4909, 0.2559, 0.25], ["F", "8e", 0.3161, 0.5804, 0.5079]], "relaxed_in": "r²SCAN", "starting_structure": "a guess, made by putting other elements into another crystal's structure, and relaxing or resizing it with learned potentials"}, "values": {"sites": {"Ru": {"isomer_shift_mm_per_s": -0.34, "quadrupole_coupling_mm_per_s": -0.84, "Vzz_1e21_V_per_m2": -10.8, "asymmetry": 0.35, "Vzz_axis": "at 78° to its shortest bond (to O)", "contact_hyperfine_field_T": null}}}, "ground_state": {"method": "r²SCAN", "program": "dft", "energy_above_hull_meV_per_atom": 7, "magnetic_order": "antiferromagnetic"}, "notes_on_the_results": {"notes": ["At Ru the calculation gives a contact hyperfine field of size 29.7 T.", "By Löwdin's projections, Ru's d orbitals hold 6.09 electrons, and dxy + dx²−y² − (dxz + dyz)/2 − dz² is −0.31, with z along the axis of Vzz. These counts move charge from anions to cations, so they compare only between sites with like neighbours, and to about 0.03 electron. A positive imbalance makes Vzz more positive, but uneven p orbitals, which aren't counted, often outweigh it.", "The remaining notes are on the crystal's structure and ground state.", "In its magnetic order, a distortion strains the crystal by up to 0.5% and shifts atoms by up to 0.02 Å, which is averaged out in the structure that is given.", "Without a U, the gap in r²SCAN of a compound with moments on an open d shell can be several times too narrow.", "The ground state leaves out spin–orbit coupling, which is strong on Ru, and can change or remove the moments, and with them the order and any gap."]}, "run_times": {"this_property": ["r²SCAN single point with electric field gradients (56 atoms, 60 k-points, spin-polarised): 99 s on 16 vCPUs (AMD EPYC).", "r²SCAN single point (56 atoms, 60 k-points, spin-polarised): 1.9 min on 16 vCPUs (AMD EPYC).", "Together these used 56 vCPU-minutes."]}}